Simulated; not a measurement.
{"material": "amorphous SiO₂/largely crystalline HfO₂ with an oxide layer of Ta, at 10.9×10¹⁴ cations/cm²", "family": "thinner and thicker dipole layers between amorphous silica and largely crystalline hafnia", "design": {"dopant": "Ta", "codopant": null, "share": 50, "cations": 12}, "added_cations_1e14_per_cm2": {"Ta": 10.88}, "method": "Learned potentials made this structure. NEP89 quenched the two films, and PET-MAD relaxed them, and then, with every mass set to 25 u, melted the middle of the stack at 5000 K, held it at 3200 K for 4.5 ps, cooled it to 1400 K in 9 ps and then to 100 K, and relaxed it. r²SCAN at 500 eV (PAW, Γ point, dipole correction) then relaxed it for up to 12 steps, towards 0.12 eV/Å. Atoms tagged 0 stayed where the potentials put them, and those tagged 2 moved as one body. The undoped stacks' and crystalline oxides' values were calculated beforehand in the DFT code, with the same PAW files. A threshold shift is the vacuum step of a blank, which is the same stack with a layer of HfO₂, less this stack's. The blank's layer has as many cations as this one. What HSE06 adds to the blank is taken from a blank with eight. No cell was tested for whether bonds still join the silica to the hafnia.", "check_against_measurements": "At this dose the method failed its check. With La, Al and Y, mean shifts from the blank were 0.37 V off, where predicting no shift gives 0.29, though the three came out in the measured order. From the stack with no layer, which wasn't the check's zero, they were 0.20 V off. The measured values were interpolated or scaled from other doses, and the other elements and quantities are unchecked at this one. Measured with Ta alone, in other stacks: about +0.1 V from a cap of unknown dose (Sato et al., VLSI Symposium 2008).", "limits": "There is no silicon channel, gate metal or fixed charge, and the layer was put at the interface by hand. The potentials have no explicit long-range electrostatics. PET-MAD's energies favour large dipoles more than r²SCAN's do, so it probably exaggerates differences between layers. The slab's free faces can set its gap. The melt's height is fixed by an assumed volume for each oxide, which the added thickness mostly repeats.", "note": "This is one small glass. Its step scatters from glass to glass by 0.6 to 1.2 V, depending on the layer, so only the mean of many is a prediction. A state's shares are as the DFT code divides it among the atoms, and another division would give other shares.", "zero_of_the_shifts": "The blank only adds HfO₂ to HfO₂, which should shift nothing, yet its vacuum step lies 0.41 ± 0.05 V from that of the stack with no layer, for an unknown cause. So the zero of these shifts is unsure by about that much, and those from the blank were mostly more negative than the measured ones. This layer's mean shift is negative from the blank and positive from the stack with no layer, so the calculation doesn't show which way it moves a threshold.", "threshold_shift_of_all_cells_V": {"mean": -0.365, "standard_error": 0.061, "cells": 128, "mean_from_the_stack_with_no_layer": 0.045}, "r2SCAN": {"vacuum_step_hafnia_less_silica_eV": -2.022, "slab_gap_eV": 3.899, "highest_filled_state_shares": {"O": 0.96, "Si": 0.0, "Hf": 0.02, "Ta": 0.02}, "lowest_empty_state_shares": {"O": 0.33, "Si": 0.0, "Hf": 0.08, "Ta": 0.59}, "threshold_shift_V": 0.132, "largest_force_left_eV_per_angstrom": 0.064, "dopants": {"Ta": {"effective_coordination_number": 5.07, "oxygen_bond_angstrom": 1.948, "share_of_its_oxygens_on_Si": 0.13, "share_of_its_oxygens_on_Hf": 0.57}}, "Si_O_Si_bridges": 45, "oxygens_on_one_Si": 6, "O_O_bonds": 0}, "structure_from_the_learned_potentials": {"cell_angstrom": [10.5, 10.5, 31.0], "elements": "O Si O O O O O O Si Si O O O Si O O O Si O O Si O O O Si Si O Si Si Si Si O O O O O O Si Si O Si O Si O O O O O Si Si O O O Si O O O Si O O Si O Si O O Si Si O O O O O Hf O O O Hf O O O O O O O O O Hf O Hf O O O O O O O Hf O O O O O Hf O Hf O O O Hf O Hf Hf Hf O O O Hf O Hf Hf O O O Hf Hf O Hf O Hf O O Hf O O O Hf O Hf Hf Hf O Hf O O Ta Ta O O O O O O O O O Ta Ta Ta O Ta O O Ta O O O O O Ta O O O O Ta Ta O O O O O O O Ta O O Ta", "tags": "110000110001111101010001101100011000100010010101110001001001010101101000212111222211222212122122111221111212222212121111211221222122111112122111111111111111111111111111111111111111111111", "positions_angstrom": [[6.054, 6.095, 14.22], [0.653, 1.324, 9.127], [7.84, 9.416, 5.508], [8.157, 5.403, 7.297], [1.144, 0.239, 5.755], [3.814, 4.537, 5.495], [6.968, 8.643, 10.103], [6.776, 0.838, 9.528], [5.002, 1.686, 6.03], [2.759, 5.348, 6.458], [5.724, 2.92, 5.284], [3.341, 2.167, 11.756], [4.796, 9.527, 10.149], [5.681, 8.569, 11.175], [7.284, 5.205, 11.558], [5.269, 7.098, 11.687], [7.448, 3.324, 8.806], [8.854, 5.476, 11.176], [1.737, 1.59, 7.877], [10.481, 6.956, 17.411], [8.158, 5.497, 5.67], [0.932, 2.723, 5.557], [3.029, 6.828, 5.876], [9.105, 5.214, 9.597], [9.731, 8.456, 11.656], [9.995, 9.21, 8.56], [10.036, 8.692, 10.083], [10.076, 2.867, 11.519], [6.322, 9.556, 6.074], [4.019, 7.942, 6.492], [8.679, 4.283, 8.347], [5.434, 5.578, 9.742], [9.163, 6.945, 11.722], [1.177, 5.092, 6.357], [6.14, 9.698, 7.692], [0.122, 8.522, 5.512], [0.801, 2.222, 12.347], [4.744, 5.787, 8.354], [5.435, 4.437, 5.739], [9.903, 0.354, 8.61], [5.72, 5.576, 11.33], [5.652, 0.36, 5.414], [0.051, 3.935, 6.134], [6.56, 3.479, 14.494], [9.838, 3.474, 7.529], [5.129, 2.831, 9.963], [8.956, 8.503, 7.548], [1.578, 0.701, 10.333], [2.01, 1.254, 11.817], [6.229, 2.256, 8.935], [4.578, 7.365, 7.928], [5.369, 8.294, 5.66], [9.338, 4.465, 5.181], [7.433, 9.558, 13.226], [8.583, 6.984, 5.27], [2.973, 9.179, 6.401], [10.395, 2.568, 9.926], [1.333, 9.26, 6.358], [5.412, 1.902, 7.575], [9.909, 4.449, 11.862], [9.041, 8.372, 5.926], [7.319, 0.423, 14.07], [1.845, 1.586, 6.257], [8.639, 9.561, 12.152], [5.596, 4.886, 7.301], [4.783, 2.83, 11.545], [6.189, 9.85, 9.274], [3.397, 1.702, 5.847], [0.446, 8.574, 12.73], [3.217, 5.222, 8.04], [0.969, 8.95, 7.915], [6.674, 5.241, 5.04], [6.456, 7.759, 25.534], [9.289, 1.15, 20.164], [10.412, 6.021, 25.907], [9.352, 6.069, 22.213], [5.21, 7.529, 18.339], [9.196, 2.558, 22.303], [2.354, 9.517, 25.954], [5.159, 9.508, 25.903], [2.673, 4.261, 24.13], [10.454, 4.272, 23.944], [1.41, 6.099, 21.621], [6.488, 9.471, 21.803], [2.355, 6.011, 25.948], [7.929, 0.762, 24.143], [6.455, 0.76, 25.53], [7.601, 9.513, 25.96], [0.215, 4.335, 21.808], [10.46, 0.764, 23.947], [0.966, 4.817, 16.618], [10.405, 2.524, 25.898], [2.679, 0.762, 24.139], [6.655, 6.012, 22.056], [5.21, 7.754, 23.945], [7.932, 7.766, 24.149], [0.066, 7.785, 21.727], [4.109, 0.925, 20.404], [3.845, 7.614, 20.268], [5.202, 4.258, 23.937], [2.349, 2.516, 25.949], [1.198, 2.562, 22.248], [5.442, 0.618, 21.906], [6.499, 7.314, 19.914], [2.702, 2.381, 20.939], [10.462, 7.778, 23.954], [9.272, 4.263, 20.387], [7.926, 4.268, 24.137], [3.793, 6.011, 24.42], [7.596, 2.513, 25.949], [9.044, 6.016, 24.433], [1.205, 4.265, 25.527], [5.153, 4.69, 15.325], [5.208, 0.755, 23.942], [9.669, 9.539, 22.283], [5.158, 6.004, 25.899], [5.443, 7.753, 21.713], [6.446, 2.039, 19.078], [8.046, 6.038, 20.442], [8.058, 2.62, 20.465], [5.154, 2.512, 25.896], [4.804, 9.483, 19.047], [4.118, 3.929, 20.45], [1.211, 7.766, 25.537], [1.206, 0.765, 25.532], [4.085, 5.875, 22.148], [3.795, 9.512, 24.426], [7.601, 6.01, 25.958], [9.039, 2.517, 24.424], [3.341, 7.884, 17.318], [10.411, 9.524, 25.918], [3.789, 2.512, 24.419], [4.048, 2.502, 22.419], [5.911, 3.93, 17.022], [6.56, 2.374, 21.835], [6.489, 0.287, 17.874], [5.578, 9.135, 16.807], [6.451, 4.261, 25.525], [10.414, 0.872, 21.774], [9.048, 9.517, 24.438], [2.68, 7.764, 24.142], [5.518, 4.288, 21.921], [1.684, 4.061, 20.301], [6.664, 4.344, 20.084], [9.714, 1.439, 16.253], [1.892, 6.719, 16.792], [5.904, 6.469, 16.676], [1.51, 8.64, 20.717], [8.146, 8.02, 16.804], [2.815, 9.991, 15.401], [8.635, 2.286, 11.993], [7.712, 8.325, 14.208], [5.943, 2.058, 12.343], [10.496, 0.001, 14.962], [1.16, 2.089, 16.419], [9.222, 8.646, 18.189], [1.305, 9.484, 14.225], [2.441, 3.444, 16.5], [7.967, 0.951, 16.776], [3.747, 9.942, 17.014], [9.415, 3.219, 17.264], [3.951, 9.498, 22.171], [5.272, 3.696, 18.691], [1.683, 0.606, 20.776], [8.354, 5.655, 18.413], [3.245, 5.421, 16.174], [1.479, 7.768, 15.263], [9.111, 2.276, 14.723], [2.906, 5.7, 20.3], [3.429, 3.173, 18.093], [7.748, 9.579, 18.866], [3.646, 3.212, 15.129], [8.573, 5.58, 15.543], [9.508, 5.098, 17.109], [7.255, 6.966, 15.417], [4.795, 4.424, 12.014], [5.997, 9.391, 12.516], [2.176, 0.062, 12.889], [2.444, 10.133, 18.425], [10.112, 10.089, 17.532], [2.036, 6.228, 18.786], [9.415, 7.628, 20.02], [7.474, 2.208, 13.514], [4.695, 1.029, 17.115], [4.6, 5.581, 18.837], [3.036, 9.652, 20.182]]}, "structure_after_r2SCAN": {"cell_angstrom": [10.5, 10.5, 31.0], "elements": "O Si O O O O O O Si Si O O O Si O O O Si O O Si O O O Si Si O Si Si Si Si O O O O O O Si Si O Si O Si O O O O O Si Si O O O Si O O O Si O O Si O Si O O Si Si O O O O O Hf O O O Hf O O O O O O O O O Hf O Hf O O O O O O O Hf O O O O O Hf O Hf O O O Hf O Hf Hf Hf O O O Hf O Hf Hf O O O Hf Hf O Hf O Hf O O Hf O O O Hf O Hf Hf Hf O Hf O O Ta Ta O O O O O O O O O Ta Ta Ta O Ta O O Ta O O O O O Ta O O O O Ta Ta O O O O O O O Ta O O Ta", "tags": "110000110001111101010001101100011000100010010101110001001001010101101000212111222211222212122122111221111212222212121111211221222122111112122111111111111111111111111111111111111111111111", "positions_angstrom": [[6.182, 6.008, 14.131], [0.67, 1.312, 9.12], [7.84, 9.416, 5.508], [8.157, 5.403, 7.297], [1.144, 0.239, 5.755], [3.814, 4.537, 5.495], [6.991, 8.626, 10.075], [6.784, 0.826, 9.528], [5.002, 1.686, 6.03], [2.759, 5.348, 6.458], [5.724, 2.92, 5.284], [3.399, 2.124, 11.749], [4.813, 9.501, 10.15], [5.712, 8.535, 11.149], [7.304, 5.151, 11.517], [5.305, 7.068, 11.676], [7.448, 3.324, 8.806], [8.873, 5.441, 11.166], [1.737, 1.59, 7.877], [10.631, 6.827, 17.314], [8.158, 5.497, 5.67], [0.932, 2.723, 5.557], [3.029, 6.828, 5.876], [9.137, 5.197, 9.592], [9.766, 8.409, 11.628], [9.995, 9.21, 8.56], [10.065, 8.653, 10.063], [10.136, 2.844, 11.5], [6.322, 9.556, 6.074], [4.019, 7.942, 6.492], [8.679, 4.283, 8.347], [5.403, 5.543, 9.751], [9.158, 6.914, 11.713], [1.177, 5.092, 6.357], [6.14, 9.698, 7.692], [0.122, 8.522, 5.512], [0.872, 2.219, 12.327], [4.744, 5.787, 8.354], [5.435, 4.437, 5.739], [9.903, 0.354, 8.61], [5.741, 5.54, 11.327], [5.652, 0.36, 5.414], [0.051, 3.935, 6.134], [6.744, 3.418, 14.47], [9.838, 3.474, 7.529], [5.16, 2.823, 9.97], [8.956, 8.503, 7.548], [1.604, 0.68, 10.314], [2.059, 1.23, 11.788], [6.241, 2.244, 8.927], [4.578, 7.365, 7.928], [5.369, 8.294, 5.66], [9.338, 4.465, 5.181], [7.49, 9.503, 13.184], [8.583, 6.984, 5.27], [2.973, 9.179, 6.401], [10.448, 2.572, 9.911], [1.333, 9.26, 6.358], [5.412, 1.902, 7.575], [9.921, 4.416, 11.868], [9.041, 8.372, 5.926], [7.369, 0.349, 14.055], [1.845, 1.586, 6.257], [8.701, 9.542, 12.117], [5.596, 4.886, 7.301], [4.837, 2.792, 11.552], [6.197, 9.84, 9.269], [3.397, 1.702, 5.847], [0.51, 8.489, 12.665], [3.217, 5.222, 8.04], [0.969, 8.95, 7.915], [6.674, 5.241, 5.04], [6.596, 7.646, 25.401], [9.444, 1.051, 20.023], [10.552, 5.907, 25.774], [9.488, 5.954, 22.089], [5.349, 7.394, 18.224], [9.325, 2.437, 22.172], [2.494, 9.404, 25.821], [5.299, 9.395, 25.77], [2.813, 4.148, 23.997], [10.593, 4.159, 23.811], [1.549, 5.992, 21.508], [6.617, 9.385, 21.663], [2.495, 5.898, 25.815], [8.069, 0.649, 24.01], [6.595, 0.647, 25.397], [7.741, 9.4, 25.827], [0.359, 4.232, 21.673], [10.6, 0.65, 23.814], [1.122, 4.706, 16.509], [10.545, 2.411, 25.765], [2.819, 0.648, 24.006], [6.797, 5.908, 21.946], [5.35, 7.64, 23.812], [8.071, 7.653, 24.016], [0.208, 7.674, 21.601], [4.247, 0.814, 20.256], [3.977, 7.516, 20.167], [5.342, 4.145, 23.805], [2.489, 2.403, 25.816], [1.326, 2.449, 22.099], [5.567, 0.532, 21.771], [6.633, 7.204, 19.804], [2.829, 2.264, 20.792], [10.601, 7.664, 23.821], [9.421, 4.153, 20.259], [8.065, 4.154, 24.004], [3.933, 5.898, 24.288], [7.736, 2.4, 25.816], [9.183, 5.903, 24.3], [1.345, 4.152, 25.394], [5.29, 4.604, 15.236], [5.348, 0.642, 23.81], [9.806, 9.428, 22.156], [5.298, 5.891, 25.766], [5.586, 7.666, 21.591], [6.589, 1.911, 18.979], [8.186, 5.93, 20.32], [8.212, 2.513, 20.347], [5.294, 2.398, 25.763], [4.931, 9.355, 18.922], [4.257, 3.815, 20.346], [1.351, 7.653, 25.404], [1.346, 0.652, 25.399], [4.224, 5.766, 22.021], [3.934, 9.399, 24.293], [7.741, 5.896, 25.825], [9.179, 2.404, 24.291], [3.51, 7.755, 17.175], [10.551, 9.411, 25.785], [3.929, 2.399, 24.286], [4.166, 2.363, 22.282], [6.039, 3.832, 16.943], [6.694, 2.277, 21.713], [6.642, 0.167, 17.756], [5.754, 9.008, 16.702], [6.591, 4.148, 25.393], [10.551, 0.755, 21.635], [9.187, 9.404, 24.305], [2.82, 7.651, 24.009], [5.672, 4.193, 21.8], [1.822, 3.963, 20.176], [6.812, 4.235, 19.963], [9.872, 1.355, 16.164], [2.041, 6.597, 16.683], [6.075, 6.347, 16.591], [1.638, 8.53, 20.593], [8.331, 7.935, 16.676], [2.978, 9.853, 15.281], [8.712, 2.202, 11.941], [7.797, 8.246, 14.12], [6.007, 2.015, 12.334], [10.631, -0.126, 14.902], [1.328, 1.976, 16.297], [9.369, 8.541, 18.091], [1.425, 9.37, 14.141], [2.603, 3.331, 16.382], [8.129, 0.848, 16.7], [3.907, 9.809, 16.89], [9.581, 3.11, 17.166], [4.09, 9.401, 22.046], [5.406, 3.558, 18.599], [1.827, 0.486, 20.654], [8.494, 5.553, 18.291], [3.399, 5.306, 16.064], [1.615, 7.637, 15.158], [9.256, 2.153, 14.632], [3.056, 5.586, 20.183], [3.555, 3.049, 18.001], [7.883, 9.45, 18.762], [3.82, 3.104, 15.02], [8.746, 5.491, 15.425], [9.66, 4.999, 16.995], [7.406, 6.868, 15.32], [4.843, 4.381, 12.049], [6.048, 9.35, 12.491], [2.235, 0.012, 12.825], [2.581, 9.997, 18.289], [10.269, 9.985, 17.467], [2.198, 6.138, 18.672], [9.552, 7.508, 19.909], [7.569, 2.12, 13.465], [4.847, 0.904, 17.002], [4.735, 5.465, 18.754], [3.178, 9.536, 20.042]]}, "run_times": ["melt and quench of 2 cells with the learned potential PET-MAD, 64 runs (186 atoms): 2,757 to 5,511 s each on 4 vCPUs (AMD EPYC, Intel Xeon).", "r²SCAN relaxation, 128 runs (186 atoms): 140 to 1,916 s each on 16 vCPUs (AMD EPYC, Intel Xeon).", "HSE06 single point, 4 runs (186 atoms): 699 to 1,373 s each on 16 vCPUs (AMD EPYC, Intel Xeon)."]}